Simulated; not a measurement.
{"formula": "Ac2CuOsO8", "space_group": "P-1", "property": "relaxed structure and formation energy", "method": {"name": "r²SCAN", "program": "dft", "known_error": "On oxides and halides in our tests, it missed measured formation enthalpies by 0.07 eV per atom and volumes by 1% on average."}, "notes": ["A learned potential took the relaxation's first steps, and DFT finished it. No distortion of lower symmetry was looked for, except any that an order of spins or orbitals brings, so the crystal may be unstable against one.", "The values with spin–orbit coupling rest on a further run, with no atom moved and the spins started along c. All the others leave it out.", "The hull is built from a list of measured and predicted phases of these elements, in the same method. Most of those were relaxed by a learned potential and then loosely by DFT, which in a few left the potential's cell as it was.", "In our tests the cohesive energies of 22 transition metals missed by 0.4 eV per atom on average, and a compound carries its elements' errors in proportion.", "A label such as O1 counts that element's sites, in the structure's order.", "The formation energy is relative to fcc Cu, fcc Ac, hcp Os and O₂ molecules.", "Our list of phases has no other structure of this formula, so none was compared.", "Actinium has no stable isotope, so this crystal is radioactive.", "Its gap is called direct or indirect in the zone of the magnetic cell, which is twice as large as the crystal's primitive cell and folds its bands.", "r²SCAN can choose the wrong magnetic order, or give one to a crystal that really has none."], "caution": "Some of these results are doubtful; see the notes after them.", "structure": {"cell": {"a": 4.41, "b": 5.412, "c": 7.083, "alpha": 83.36, "beta": 86.67, "gamma": 83.31}, "sites": [["Cu", "1a", 0, 0, 0], ["Ac", "2i", 0.3003, 0.4776, 0.7619], ["Os", "1b", 0, 0, 0.5], ["O", "2i", 0.1801, 0.0116, 0.7399], ["O", "2i", 0.2061, 0.257, 0.3829], ["O", "2i", 0.2037, 0.6806, 0.058], ["O", "2i", 0.3037, 0.7615, 0.4396]], "relaxed_in": "r²SCAN", "before_relaxation": {"source": "a calculated one from the Alexandria database", "space_group": "P-1", "cell": {"a": 4.448, "b": 5.464, "c": 7.143, "alpha": 82.85, "beta": 86.27, "gamma": 82.67}, "sites": [["Cu", "1a", 0, 0, 0], ["Ac", "2i", 0.3028, 0.4781, 0.7626], ["Os", "1b", 0, 0, 0.5], ["O", "2i", 0.1809, 0.0166, 0.7408], ["O", "2i", 0.2037, 0.2575, 0.3763], ["O", "2i", 0.2037, 0.6784, 0.0573], ["O", "2i", 0.3098, 0.7574, 0.4431]]}}, "values": {"formation_energy_eV_per_atom": -2.109, "energy_above_hull_meV_per_atom": 46, "cohesive_energy_eV_per_atom": 5.59, "band_gap_eV": 0.22, "gap_is_direct": false, "least_direct_gap_eV": 0.29, "density_g_per_cm3": 8.33, "volume_Å3_per_atom": 13.89, "magnetic_order": "antiferromagnetic", "kind_of_order_is_decided_in_this_method": true, "net_moment_μB_per_formula_unit": 0.0, "formation_energy_with_spin_orbit_eV_per_atom": -2.107, "band_gap_with_spin_orbit_eV": 0.17, "dimensions_of_bonding": 3, "is_polar": false, "nearest_neighbours_Å": {"Os–O": 1.82, "Cu–O": 1.87, "Ac–O": 2.47}, "neighbours": {"Cu": "4 O (2 at 1.87 and 2 at 1.96 Å) and 2 Ac at 3.29 Å [CuO₄ square]", "Ac": "10 O at 2.47 to 3.13 Å and 1 Cu at 3.29 Å [1 more O at 3.53 Å]", "Os": "6 O (2 at 1.82, 2 at 1.84 and 2 at 1.93 Å) [OsO₆ octahedron]", "O1": "1 Os at 1.93 Å, 1 Cu at 1.96 Å (Os–O–Cu 131°) and 2 Ac at 2.66 and 2.86 Å", "O2 and O4": "1 Os at 1.82 to 1.84 Å and 2 Ac at 2.52 to 2.83 Å", "O3": "1 Cu at 1.87 Å and 3 Ac (1 at 2.47, 1 at 2.60 and 1 at 2.68 Å)"}, "shortest_distances_of_other_pairs_Å": {"Ac–Os": 3.37, "Cu–Os": 3.54, "Ac–Ac": 3.94}, "lowest_mixture_of_other_formulas": [{"formula": "AcCuO3", "space_group": "Pm-3m", "share_of_atoms": 0.417, "formation_energy_eV_per_atom": -2.277, "structure_is_from": "the Materials Project"}, {"formula": "Ac3Os2O10", "space_group": "C2/m", "share_of_atoms": 0.417, "formation_energy_eV_per_atom": -2.552, "structure_is_by_analogy": true}, {"formula": "OsO4", "space_group": "C2/c", "share_of_atoms": 0.139, "formation_energy_eV_per_atom": -1.023, "structure_is_from": "the Materials Project"}, {"formula": "O2", "space_group": "C2/m", "share_of_atoms": 0.028, "formation_energy_eV_per_atom": -0.028, "structure_is_from": "the Materials Project"}], "energy_above_that_mixture_meV_per_atom": 46}, "notes_on_the_results": {"notes": ["Through its 4 O, Cu shares edges with 4 Ac, and corners with 2 Ac and 2 Os. Through its 10 O, Ac shares faces with 1 Ac and 1 Os, edges with 2 Cu, 5 Ac and 1 Os, and corners with 1 Cu, 2 Ac and 2 Os. Through its 6 O, Os shares faces with 2 Ac, edges with 2 Ac, and corners with 2 Cu and 4 Ac.", "Spin–orbit coupling changes the gap by at most a third, and on average narrows the direct gaps by under a third of the least one, so the bands are taken not to be inverted by it.", "Without a U, the gap in r²SCAN of a compound with moments on an open d shell can be several times too narrow."]}, "run_times": {"relaxation_and_ground_state": ["The learned potential PET-MAD, first guess at the structure, which DFT may not use (12 atoms): 14 s on 4 vCPUs (AMD EPYC).", "r²SCAN single point, 6 runs (12 atoms): from 25 s (112 k-points, light settings) to 7.6 min (72 k-points, spin-polarised) on 4 vCPUs (Intel Xeon), summing to 13 min.", "r²SCAN single point, 12 runs: from 22 s (12 atoms, 576 k-points) to 2.6 min (24 atoms, 288 k-points, spin-polarised) on 16 vCPUs, summing to 12 min.", "r²SCAN relaxation, 4 runs: from 2.3 min (12 atoms, 240 k-points, 9 steps) to 6.8 min (24 atoms, 72 k-points, spin-polarised, 11 steps) on 16 vCPUs (Intel Xeon), summing to 16 min.", "r²SCAN single point with band energies, 4 runs (24 atoms, spin-polarised): from 16 s (36 k-points, bands at 16 k-points) to 4.5 min (288 k-points, bands at 215 k-points) on 16 vCPUs, summing to 7.2 min.", "r²SCAN+SOC single point with band energies, 2 runs (24 atoms, 36 k-points): 10 min (bands at 16 k-points) and 44 min (with a search for the band edges over many further k-points) on 16 vCPUs.", "Together these used 25 vCPU-hours."]}}